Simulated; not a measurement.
{"formula": "SrPt5", "space_group": "P6/mmm", "property": "surface energy and work function", "of": {"face": "(1 0 -1 0)", "termination": "half a plane of SrPt, with Pt at 1.57 Å beneath it as cut"}, "method": {"name": "r²SCAN on a slab", "program": "dft", "known_error": "In our r²SCAN tests, work functions were 0.2 eV too low on average and up to 0.7 (37 faces of 16 crystals), and five elements' mean surface energies within 21% of measurement; compounds' are untested."}, "notes": ["The surface stress is rough: in our test on one face of a metal, it went from 0.8 to 1.9 N/m with the mesh and the thickness.", "The cut leaves half of one plane on each side, and a face that ends in a whole plane can have very different values.", "The cut breaks 37.9 Sr–Pt (3.15 to 3.49 Å) and 21.1 Pt–Pt (2.69 to 3.15 Å) bonds per nm², for the two new faces together.", "The slab is bare and stoichiometric. A learned potential (PET-OMat) chose its cut and starting positions, from which r²SCAN relaxed it. A reconstruction may have been missed, and no other thickness was tried.", "The values leave out spin–orbit coupling."], "values": {"surface_energy_J_per_m2": 1.66, "work_function_eV": 3.25, "tensile_surface_stress_averaged_over_directions_N_per_m": 1.8, "outer_atoms_move_out_from_slab_middle_A": {"Sr": -0.33, "Pt": -0.15}}, "structure": {"cell": {"a": 5.453, "c": 4.354}, "sites": [["Sr", "1a", 0, 0, 0], ["Pt", "2c", "1/3", "2/3", 0], ["Pt", "3g", 0.5, 0, 0.5]], "relaxed_in": "r²SCAN", "starting_structure": "a measured one from the Crystallography Open Database", "slab": {"atoms": 36, "thickness_A": 14.2, "surface_cell": {"a": 6.98, "b": 6.98, "gamma": 77.2}}}, "ground_state": {"method": "r²SCAN", "program": "dft", "energy_above_hull_meV_per_atom": 0, "magnetic_order": "none"}, "notes_on_the_results": {"notes": ["Another cut of this face gives 1.56 J/m², as the mean of its two sides."]}, "run_times": {"this_property": ["The learned potential PET-OMat, first guess at the structure, which DFT may not use (6 atoms): 8 s on 4 vCPUs (AMD EPYC).", "The learned potential PET-OMat, screening and relaxations of candidate slabs, 3 runs (at most 112 atoms): from 45 s (1 face) to 3.0 min (12 faces) on 16 vCPUs (AMD EPYC), summing to 4.5 min.", "r²SCAN relaxation in a fixed cell, 6 runs (cell with vacuum): from 73 s (24 atoms, 49 k-points, 4 steps) to 89 min (60 atoms, 24 k-points, 6 steps) on 16 vCPUs (AMD EPYC), summing to 2.4 h.", "r²SCAN single point, 8 runs: from 34 s (24 atoms, 100 k-points, cell with vacuum) to 34 min (60 atoms, 48 k-points, cell with vacuum) on 16 vCPUs, summing to 80 min.", "r²SCAN single point, 3 runs (6 atoms): from 16 s (1,500 k-points) to 1.9 min (2,100 k-points) on 4 vCPUs (Intel Xeon), summing to 3.5 min.", "Together these used 61 vCPU-hours.", "These runs were for 6 cuts of its faces together."]}}